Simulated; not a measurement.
{"formula": "Hf2Pd2GaSb", "space_group": "I-42d", "property": "refractive index and optical absorption", "method": {"name": "r²SCAN by independent particles, moved to HSE06's gap, without excitons, local fields, phonons or spin–orbit coupling", "program": "dft", "known_error": "In our tests on 54 crystals with direct gaps over 1.2 eV, it missed the refractive index measured below the gap by 3% on average, while Abbe numbers were about a quarter too high, and absorption near the edge was often only half the measured."}, "notes": ["If p, d or f levels of Sb form a band edge, spin–orbit coupling mixes them, which can brighten a weak or forbidden transition, though not one that parity forbids.", "The onsets share the error of HSE06's gap. In our tests on nine compounds of Pd, Pt or Ir without moments, none an oxide, fluoride or chloride, HSE06 missed the measured gap by 0.3 eV on average, either way.", "The remaining notes are on the crystal's structure and ground state.", "In an intermetallic compound, boride, carbide or silicide of a transition metal, the gap in r²SCAN can be too wide as well as too narrow."], "values": {"refractive_index_at_long_wavelengths": 4.22, "electronic_permittivity": 17.8, "refractive_index_at_589_nm": 4.82, "refractive_index_at_589_nm_by_polarisation": {"across c": 4.74, "along c": 4.99}, "birefringence_at_long_wavelengths": 0.016, "birefringence_at_589_nm": 0.253, "abbe_number": null, "onset_of_direct_absorption_at_1_per_μm_eV": 1.1, "onset_above_band_gap_eV": 0.47, "onset_of_direct_absorption_at_10_per_μm_eV": 1.61, "direct_absorption_at_589_nm_per_μm": 36, "efficiency_of_an_ideal_solar_cell_0.5_μm_thick_by_direct_absorption_percent": 14.0}, "structure": {"cell": {"a": 6.235, "c": 12.431}, "sites": [["Hf", "8c", 0, 0, 0.2435], ["Pd", "8d", 0.2469, 0.25, 0.125], ["Ga", "4a", 0, 0, 0], ["Sb", "4b", 0, 0, 0.5]], "relaxed_in": "r²SCAN", "starting_structure": "a calculated one from the Open Quantum Materials Database"}, "ground_state": {"method": "r²SCAN", "program": "dft", "energy_above_hull_meV_per_atom": 0, "magnetic_order": "none"}, "notes_on_the_results": {"notes": ["Every transition is moved up by 0.10 eV, which makes the least direct gap 0.63 eV, as in HSE06. That is also its band gap.", "The transition across r²SCAN's least direct gap, at Γ, is forbidden or nearly so: its Kane energy 2|p|²/m is under 0.01 eV. The first transition at that point whose mean Kane energy is 1 eV or more lies 1.29 eV higher.", "Direct absorption that is under 1 per μm, but can still matter in a thick piece, begins at the least direct gap of 0.63 eV.", "The polarisations' onsets lie close together: their spread, from where one reaches 1 per μm to where all do, is 0.06 eV.", "Up to 8 eV, the mean ε₂, smoothed, has a peak of 21 at 3.4 eV.", "Light of 589 nm lies above the direct gap, so the index there is the real part of a complex one, which we haven't tested and which can change fast with the wavelength. The mean index doesn't rise from 656 nm to 486, where it is 5.12 and 4.68, so it has no Abbe number.", "Sunlight (AM1.5G) offers 61.3 mA/cm² above the band gap of 0.63 eV, of which a film 500 nm thick on a mirror, with no reflection at its front, absorbs 43.7. With only the radiative loss of a perfect absorber with that gap, a film's efficiency would be 14.0%."]}, "run_times": {"this_property": ["HSE06 single point with band energies (12 atoms, 75 k-points, bands at 4 k-points): 1.9 min on 16 vCPUs (AMD EPYC).", "r²SCAN single point with independent-particle optics, 2 runs (12 atoms, 147 k-points): 44 s (1 k-point for the optics, 58 empty bands) and 14 min (87 empty bands) on 4 vCPUs (AMD EPYC).", "Together these used 90 vCPU-minutes."]}}